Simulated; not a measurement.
{"formula": "Ag4MnCl6F", "space_group": "F-43m", "property": "plasma frequency and Fermi velocity", "method": {"name": "r²SCAN+U+rVV10 (U = 1.7 eV on Mn)", "program": "The DFT code and BoltzTraP2 26.3.1", "known_error": "In our tests on 28 metals, its plasma frequencies missed the measured ones by 13% in the median and were mostly too high, most of all in the magnets Fe and FeSn, at 1.7 and 2.6 times the measured."}, "notes": ["BoltzTraP2 interpolated the bands from 72 irreducible k-points. The sums over the Fermi surface are at 300 K, without spin–orbit coupling. The plasma frequency is Drude's, unscreened. All electrons are taken to have one mean free path λ, which isn't calculated. Correlations that make electrons heavier are left out.", "These figures depend on the U, and this method can leave a real Mott insulator metallic.", "These are the figures of the magnetic order that is given, and can change much with that order.", "The remaining notes are on the crystal's structure and ground state.", "r²SCAN+U+rVV10 can choose the wrong magnetic order, or give one to a crystal that really has none."], "caution": "The crystal's structure or ground state is in some doubt; see the notes after the results.", "structure": {"cell": {"a": 10.841}, "sites": [["Ag", "16e", 0.3725, 0.3725, 0.3725], ["Mn", "4a", 0, 0, 0], ["Cl", "24f", 0.2267, 0, 0], ["F", "4c", 0.25, 0.25, 0.25]], "relaxed_in": "r²SCAN+U+rVV10 (U = 1.7 eV on Mn)", "starting_structure": "a calculated one, made by putting other elements into a structure from the Materials Project or the Crystallography Open Database and relaxing it with the learned potential PET-OMat"}, "values": {"plasma_frequency_eV": 0.66, "rms_fermi_velocity_1e5_m_per_s": 1.06, "resistivity_times_mean_free_path_1e-16_ohm_m2": 142, "spin_polarisation_of_current_percent": 100}, "ground_state": {"method": "r²SCAN+U+rVV10", "program": "dft", "energy_above_hull_meV_per_atom": 193, "magnetic_order": "ferromagnetic"}, "notes_on_the_results": {"notes": ["The mean plasma frequency is 0.66 eV for the majority spin and 0.00 eV for the minority spin, which add in squares. In these sums the two spins have 0.40 and 0.00 states per eV and atom. With one relaxation time, the current's spin polarisation is 100%, in favour of the majority spin.", "The remaining notes are on the crystal's structure and ground state.", "The Mn ions lie on a symmetry axis and, by a rough count from the net moment, may have their d level partly filled. Uniform strains that split it led to no clearly lower state, but no run started from a Jahn–Teller distortion that alternates from ion to ion. So r²SCAN+U+rVV10 could have missed a gap that needs such a distortion, or an order of the orbitals or charges.", "The ground state's Fermi level lies about 0.2 eV below a gap of about 2.2 eV, with 1 hole between them for every 12 atoms.", "The crystal comes out as a metal with its U, which suits insulators: a U favours moments, and an order of charges or orbitals that would open a gap can be missed."]}, "run_times": {"this_property": ["r²SCAN+U+rVV10 single point with band energies, 5 runs (12 atoms, 8×8×8 k-mesh, spin-polarised): from 27 s (bands at 16 k-points) to 95 s (bands at 320 k-points) on 16 vCPUs, summing to 4.3 min.", "BoltzTraP2, band interpolation and Boltzmann transport, 3 runs (12 atoms, 14 bands): from 4 s (72 irreducible k-points) to 5 s (35 irreducible k-points) on 4 vCPUs (AMD EPYC), summing to 14 s.", "Together these used 70 vCPU-minutes."]}}